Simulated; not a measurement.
{"formula": "PdSiSeS2", "space_group": "C2/m", "property": "phonon spectrum", "method": {"name": "harmonic phonons by finite displacements in r²SCAN+rVV10", "program": "The DFT code for the forces and phonopy 4.13 for the interpolation, with our own scripts for the force constants and sums", "known_error": "In our tests of r²SCAN on insulators without moments, the highest optical frequency at Γ, without any longitudinal shift, was typically 1.3% from the measured one (91 crystals) and the entropy at 298 K 1.2% (62), with nine in ten within about 6 and 4%, but one soft polar mode was 30% too low."}, "notes": ["The force constants are from frozen waves at 6 distinct wavevectors, on a superlattice that is at least 6 Å across.", "The LO–TO splitting is from Born charges and ε∞ found by perturbation theory with r²SCAN.", "The optical frequencies at Γ are without the shift of the longitudinal modes.", "The sums over the modes are given whether or not the crystal survives to each temperature, and leave out anharmonicity and thermal expansion.", "An instability between the calculated wavevectors could be missed, as could a weak one to a uniform strain.", "The Debye temperature is that of a Debye spectrum with the same mean frequency, and can lie far from the usual one, which rests on the sound waves.", "The dispersion's lines are in the reciprocal axes of the conventional cell, and run from Γ up to the wave that doubles the primitive cell. A point with * is interpolated, which is least sure for the lowest branches, and can make a real mode imaginary. At ζ = 0 the longitudinal modes have their shift for that direction. On a superlattice under 10 Å across, a low mode with * can be off by half or more, as one was in our test of HfVGe.", "Wavevectors q are in the reciprocal axes of the conventional cell.", "The remaining notes are on the crystal's structure and ground state.", "The gap in r²SCAN+rVV10 is typically 20 to 30% too narrow, by our tests."], "caution": "Some of these results are doubtful; see the notes after them.", "structure": {"cell": {"a": 14.176, "b": 3.437, "c": 9.338, "beta": 107.19}, "sites": [["Pd", "4i", 0.1136, 0, 0.484], ["Si", "4i", 0.4137, 0, 0.1939], ["Se", "4i", 0.4177, 0, 0.7092], ["S", "4i", 0.1267, 0, 0.953], ["S", "4i", 0.3258, 0, 0.3427]], "relaxed_in": "r²SCAN+rVV10", "starting_structure": "a calculated one from the Open Quantum Materials Database"}, "values": {"has_imaginary_modes": false, "highest_frequency_cm-1": 571, "optical_frequencies_at_gamma_cm-1": [42, 49, 56, 75, 108, 120, 127, 142, 151, 159, 163, 213, 219, 229, 233, 266, 274, 327, 330, 331, 335, 434, 436, 474, 503, 553, 556], "highest_longitudinal_frequency_at_gamma_cm-1": 571, "frequencies_at_zone_boundary_cm-1": {"q = (0, 0, 1/2)": [17, 26, 32, 35, 44, 57, 77, 115, 116, 129, 140, 145, 151, 165, 213, 219, 231, 234, 269, 274, 327, 330, 331, 337, 434, 436, 475, 506, 555, 570], "q = (1, 0, 0)": [19, 23, 37, 49, 55, 62, 72, 114, 116, 132, 140, 150, 155, 163, 212, 219, 230, 233, 265, 269, 326, 331, 332, 335, 433, 437, 474, 516, 545, 564], "q = (1, 0, 1/2)": [23, 27, 44, 48, 55, 64, 72, 113, 121, 127, 138, 146, 158, 163, 212, 220, 231, 234, 263, 271, 326, 331, 331, 335, 433, 437, 475, 504, 550, 568], "q = (1/2, 1/2, 0)": [69, 87, 92, 103, 112, 118, 133, 138, 146, 162, 185, 193, 215, 218, 221, 227, 249, 255, 276, 276, 324, 338, 342, 343, 442, 442, 483, 490, 503, 523], "q = (1/2, 1/2, 1/2)": [71, 88, 92, 98, 111, 120, 140, 145, 147, 154, 186, 192, 214, 217, 219, 229, 246, 257, 278, 278, 323, 338, 342, 344, 442, 443, 484, 488, 503, 522]}, "dispersion_cm-1": {"(ζ, 0, 0)": {"ζ = 0": [0, 0, 0, 42, 49, 56, 75, 107, 120, 127, 143, 151, 160, 163, 213, 219, 229, 233, 266, 274, 327, 331, 333, 335, 434, 436, 474, 514, 554, 556], "ζ = 1/2*": [13, 16, 31, 42, 55, 56, 74, 111, 117, 130, 142, 151, 157, 163, 213, 219, 230, 233, 265, 272, 326, 331, 332, 335, 433, 437, 474, 515, 549, 561], "ζ = 1": [19, 23, 37, 49, 55, 62, 72, 114, 116, 132, 140, 150, 155, 163, 212, 219, 230, 233, 265, 269, 326, 331, 332, 335, 433, 437, 474, 516, 545, 564]}, "(0, ζ, 0)": {"ζ = 0": [0, 0, 0, 42, 49, 56, 75, 107, 120, 127, 142, 151, 159, 163, 213, 219, 229, 233, 266, 274, 327, 331, 334, 335, 436, 470, 474, 503, 553, 556], "ζ = 1/2*": [70, 88, 92, 103, 113, 118, 134, 138, 146, 162, 185, 193, 215, 219, 220, 227, 249, 255, 276, 276, 323, 338, 342, 343, 442, 442, 483, 490, 503, 523], "ζ = 1": [19, 23, 37, 49, 55, 62, 72, 114, 116, 132, 140, 150, 155, 163, 212, 219, 230, 233, 265, 269, 326, 331, 332, 335, 433, 437, 474, 516, 545, 564]}, "(0, 0, ζ)": {"ζ = 0": [0, 0, 0, 42, 49, 56, 75, 107, 120, 127, 142, 151, 160, 163, 213, 219, 230, 233, 267, 274, 327, 331, 332, 335, 434, 436, 474, 510, 556, 567], "ζ = 1/4*": [9, 18, 23, 41, 43, 56, 76, 112, 117, 128, 141, 148, 155, 165, 213, 219, 230, 233, 267, 274, 327, 331, 331, 336, 434, 436, 475, 508, 555, 569], "ζ = 1/2": [17, 26, 32, 35, 44, 57, 77, 115, 116, 129, 140, 145, 151, 165, 213, 219, 231, 234, 269, 274, 327, 330, 331, 337, 434, 436, 475, 506, 555, 570]}}, "density_of_states": {"bin_width_cm-1": 40, "percent_of_modes": [2, 9, 14, 12, 7, 14, 10, 0, 13, 0, 1, 8, 6, 4, 1]}, "mean_frequency_cm-1": 247, "mean_frequency_by_element_cm-1": {"Pd": 151, "Si": 372, "Se": 172, "S": 271}, "debye_temperature_of_the_mean_frequency_K": 474, "widest_gap_cm-1": 89, "branch_groups": [{"branches": 18, "range_cm-1": [0, 257], "kinetic_energy_percent": {"S": 32, "Se": 29, "Pd": 28, "Si": 10}}, {"branches": 2, "range_cm-1": [263, 278], "kinetic_energy_percent": {"S": 53, "Pd": 23, "Se": 20}}, {"branches": 4, "range_cm-1": [322, 344], "kinetic_energy_percent": {"S": 73, "Pd": 12}}, {"branches": 6, "range_cm-1": [433, 571], "kinetic_energy_percent": {"Si": 61, "S": 37}}], "zero_point_energy_meV_per_atom": 46.0, "vibrational_free_energy_meV_per_atom": {"50 K": 45, "100 K": 42, "200 K": 27, "298 K": 3, "600 K": -111, "1000 K": -320}, "vibrational_entropy_J_per_K_mol_atoms": {"50 K": 3.0, "100 K": 8.9, "200 K": 19.5, "298 K": 27.6, "600 K": 43.7, "1000 K": 56.2}, "isochoric_heat_capacity_J_per_K_mol_atoms": {"50 K": 5.4, "100 K": 11.8, "200 K": 18.8, "298 K": 21.6, "600 K": 24.0, "1000 K": 24.6}, "isochoric_specific_heat_at_298_K_J_per_g_K": 0.389, "mean_on_site_force_constant_N_per_m": {"Pd": 191, "Si": 272, "Se": 173, "S": 172}, "rms_displacement_along_one_axis_at_298_K_Å": {"Pd": 0.106, "Si": 0.108, "Se": 0.109, "S": 0.115}, "rms_displacement_along_one_axis_at_0_K_Å": {"Pd": 0.039, "Si": 0.05, "Se": 0.043, "S": 0.053}, "rms_displacement_by_axis_at_298_K_Å": {"Pd": {"a": 0.13, "b": 0.084, "c": 0.104}, "Si": {"a": 0.134, "b": 0.084, "c": 0.106}, "Se": {"a": 0.133, "b": 0.09, "c": 0.107}, "S": {"a": 0.146, "b": 0.088, "c": 0.11}}}, "ground_state": {"method": "r²SCAN+rVV10", "program": "dft", "energy_above_hull_meV_per_atom": 36, "magnetic_order": "none"}, "notes_on_the_results": {"notes": ["The zone's boundary is listed only where a wave doubles the cell. The softest mode there has 40% of its kinetic energy on S, 36% on Se and 16% on Si, and moves the atoms mostly along a. S moves furthest.", "The displacements are rough, since they rest on long waves that slide layers, chains or molecules past one another."]}, "run_times": {"this_property": ["r²SCAN+rVV10 single point, 83 runs: from 10 s (10 atoms, 168 k-points) to 29 s (20 atoms, 84 k-points) on 16 vCPUs (AMD EPYC), summing to 28 min.", "r²SCAN DFPT permittivity and Born charges with their ground state (10 atoms, 81 k-points, further k-points of its own for the field's response): 30 s on 16 vCPUs (AMD EPYC).", "phonopy, phonon spectrum and thermal properties from given force constants (10 atoms): 4 s on 4 vCPUs (AMD EPYC).", "phonopy, phonon density of states from given force constants (10 atoms): 2 s on 4 vCPUs (AMD EPYC).", "phonopy, phonon dispersion from given force constants (10 atoms): 2 s on 4 vCPUs (AMD EPYC).", "Together these used 7.5 vCPU-hours."]}}